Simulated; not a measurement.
{"formula": "SrSn5Te7", "space_group": "Cmcm", "property": "electric field gradients and quadrupole couplings", "method": {"name": "r²SCAN+rVV10", "program": "dft", "known_error": "In our tests on 74 crystals, 83 quadrupole couplings of various elements lay typically 10% from the measured ones, and within 25% four times in five, though small ones can be far off."}, "notes": ["The gradients are for atoms at rest. Vzz is the tensor's principal value of largest size. A coupling is the size of eQVzz/h, for the isotope's tabulated quadrupole moment Q (Stone, IAEA, INDC(NDS)-0833, 2021). A site's number counts its element's sites in the structure's order.", "Spin–orbit coupling is left out, which can move the gradients at and beside Sn and Te. In our tests it moved some heavy elements' by next to nothing, and Bi's in Bi₂Se₃ by over half."], "caution": "Some of these results are doubtful; see the notes after them.", "values": {"sites": {"Sr": {"Vzz_1e21_V_per_m2": 4.78, "asymmetry": 0.27, "Vzz_axis": "along c", "isotope": "87Sr", "quadrupole_coupling_size_MHz": 35.2, "highest_NQR_line_MHz": 5.84}, "Sn1": {"Vzz_1e21_V_per_m2": 3.02, "asymmetry": 0.26}, "Sn2": {"Vzz_1e21_V_per_m2": -3.14, "asymmetry": 0.14}, "Sn3": {"Vzz_1e21_V_per_m2": -5.92, "asymmetry": 0.06}, "Te1": {"Vzz_1e21_V_per_m2": 39.0, "asymmetry": 0.68}, "Te2": {"Vzz_1e21_V_per_m2": -17.2, "asymmetry": 0.17}, "Te3": {"Vzz_1e21_V_per_m2": 2.93, "asymmetry": 0.81}, "Te4": {"Vzz_1e21_V_per_m2": -8.36, "asymmetry": 0.42}}}, "structure": {"cell": {"a": 4.417, "b": 14.53, "c": 26.315}, "sites": [["Sr", "4c", 0, 0.1999, 0.25], ["Sn", "4a", 0, 0, 0], ["Sn", "8f", 0, 0.2744, 0.5737], ["Sn", "8f", 0, 0.4545, 0.1479], ["Te", "4c", 0, 0.5351, 0.25], ["Te", "8f", 0, 0.0969, 0.1097], ["Te", "8f", 0, 0.1823, 0.675], ["Te", "8f", 0, 0.3638, 0.0361]], "relaxed_in": "r²SCAN+rVV10", "starting_structure": "a calculated one from the Alexandria database"}, "ground_state": {"method": "r²SCAN+rVV10", "program": "dft", "energy_above_hull_meV_per_atom": 28, "magnetic_order": "none"}, "notes_on_the_results": {"notes": ["At Sn1, Sn2, Sn3, Te1, Te2, Te3 and Te4, a coarser mesh of k-points may change the gradient by up to a quarter, or by 0.04 × 10²¹ V/m² where it is small.", "Where the asymmetry is near 1, Vzz's sign and axis say little."]}, "run_times": {"this_property": ["r²SCAN+rVV10 single point with electric field gradients, 2 runs (26 atoms): 53 s (80 k-points) and 1.8 min (160 k-points) on 16 vCPUs (Intel Xeon)."]}}